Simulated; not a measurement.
{"formula": "Mg3RuO6", "space_group": "R-3", "property": "band gap", "method": {"name": "HSE06, without phonons or spin–orbit coupling", "program": "The DFT code, with its own PAW data", "known_error": "In our one test on a magnet of a 4d or 5d metal HSE06's gap was about 2 eV wider than the measured one, and in 44 magnetic insulators of 3d metals it missed by 0.7 eV on average."}, "notes": ["The remaining notes are on the crystal's structure and ground state.", "Without a U, r²SCAN can turn an insulating oxide or halide with moments into a metal.", "r²SCAN can give a metal moments that are too large, or that the real one lacks, and can choose the wrong order."], "caution": "Some of these results are doubtful; see the notes after them.", "values": {"band_gap_eV": 0.68, "gap_type": null, "least_direct_gap_eV": null}, "structure": {"cell": {"a": 8.556, "c": 10.108}, "sites": [["Mg", "18f", 0.0415, 0.2671, 0.2052], ["Ru", "3a", 0, 0, 0], ["Ru", "3b", 0, 0, 0.5], ["O", "18f", 0.0218, 0.1869, 0.8846], ["O", "18f", 0.0226, 0.1973, 0.3977]], "relaxed_in": "r²SCAN", "starting_structure": "a calculated one from the Alexandria database"}, "ground_state": {"method": "r²SCAN", "program": "dft", "energy_above_hull_meV_per_atom": 59, "band_gap_eV": 0.0, "magnetic_order": "ferromagnetic"}, "notes_on_the_results": {"notes": ["By itself the majority spin has a gap of 0.68 eV, and the minority spin one of 1.92.", "The band edges were sought over the whole zone, but the least direct gap wasn't.", "HSE06's state is the lowest that the DFT code found in a search among other orbitals, spin states and valences, in the ground state's cell and magnetic order.", "It lies 11 meV per atom below the state that HSE06 reaches without a search, which has no gap.", "Its electrons have less symmetry than the structure, which wasn't relaxed in that state.", "A distortion would probably widen the gap.", "The search can miss a lower state, and doesn't try orders of the charges or orbitals that need a larger cell.", "The gap is from a k-mesh of 81 points, and changes by under 1% on one of 288.", "HSE06 can hold up moments and open a false gap in a compound of a 4d or 5d metal that is really a metal, as many ruthenates and molybdates are.", "The structure was relaxed as a metal's, since r²SCAN leaves it no gap.", "The remaining notes are on the crystal's structure and ground state.", "The Ru ions lie on a symmetry axis and, by a rough count from the net moment, may have their d level partly filled. Uniform strains that split it led to no clearly lower state, but no run started from a Jahn–Teller distortion that alternates from ion to ion. So r²SCAN could have missed a gap that needs such a distortion, or an order of the orbitals or charges.", "The ground state leaves out spin–orbit coupling, which is strong on Ru, and can change or remove the moments, and with them the order and any gap."]}, "run_times": {"this_property": ["HSE06 single point (20 atoms, 81 k-points, spin-polarised): 4.5 min on 16 vCPUs (Intel Xeon).", "HSE06 search for a lower state of the electrons (20 atoms, 81 k-points, spin-polarised): 59 min on 16 vCPUs (Intel Xeon).", "HSE06 single point with a search for the band edges (20 atoms, 81 k-points, spin-polarised): 2.3 min on 16 vCPUs (Intel Xeon).", "HSE06 single point with a search for the band edges, on a denser k-mesh (20 atoms, 288 k-points, spin-polarised): 7.8 min on 16 vCPUs (Intel Xeon).", "Together these used 20 vCPU-hours."]}}